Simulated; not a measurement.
{"formula": "CoRuSi", "space_group": "Pnma", "property": "Mössbauer parameters", "of": {"nucleus": "99Ru"}, "method": {"name": "r²SCAN", "program": "dft", "known_error": "In our tests its isomer shifts missed 11 measured ones by 0.06 mm/s on average, of a range of 1.9."}, "notes": ["The parameters are for atoms at rest. Velocities are for the γ ray of 89.4 keV. The coupling is eQVzz, for the excited level's tabulated quadrupole moment Q of +231 mb (Stone, IAEA, INDC(NDS)-0833, 2021).", "The hyperfine field rests on the calculated magnetic order, leaves out its orbital and dipolar parts, which can be as large, and isn't given as a value. In our tests on two oxides, with parallel spins, it was 0.9 and 2.9 times the measured one.", "The isomer shift is against Ru metal, from the density at the nucleus by a straight line that is fitted to the measured shifts of 11 sites. Four of those are complex ions, which we calculated in salts of our own choice. We haven't compared this nucleus's calculated couplings with measured ones.", "The gradients are those of the magnetic state, whose order, uneven filling of the orbitals or slight distortion can give a site a gradient or an asymmetry that the structure's symmetry forbids.", "A range runs over a site's atoms, which the magnetic state makes differ.", "The remaining notes are on the crystal's structure and ground state.", "r²SCAN puts the magnetic metals Cr, Fe and Co too low in energy beside many of their compounds, so one that has been made can seem unstable, most of all where that element is among its competing phases.", "r²SCAN can give a metal moments that are too large, or that the real one lacks, and can choose the wrong order."], "caution": "The crystal's structure or ground state is in some doubt; see the notes after the results.", "values": {"sites": {"Ru": {"isomer_shift_mm_per_s": {"from": -0.37, "to": -0.35}, "quadrupole_coupling_mm_per_s": {"from": -0.43, "to": -0.38}, "Vzz_1e21_V_per_m2": {"from": -5.59, "to": -4.92}, "asymmetry": 0.44, "contact_hyperfine_field_T": null}}}, "structure": {"cell": {"a": 4.887, "b": 4.13, "c": 7.112}, "sites": [["Co", "4c", -0.0006, 0.25, 0.2234], ["Ru", "4c", 0.1705, 0.25, 0.5937], ["Si", "4c", 0.1817, 0.25, 0.9324]], "relaxed_in": "r²SCAN", "starting_structure": "a calculated one from the Alexandria database"}, "ground_state": {"method": "r²SCAN", "program": "dft", "energy_above_hull_meV_per_atom": 101, "magnetic_order": "antiferromagnetic"}, "notes_on_the_results": {"notes": ["At Ru the calculation gives a contact hyperfine field of size 8.4 to 25.5 T.", "By Löwdin's projections, Ru's d orbitals hold 7.60 electrons, and dxy + dx²−y² − (dxz + dyz)/2 − dz² is −0.06, with z along the axis of Vzz. These counts move charge from anions to cations, so they compare only between sites with like neighbours, and to about 0.03 electron. A positive imbalance makes Vzz more positive, but uneven p orbitals, which aren't counted, often outweigh it.", "The remaining notes are on the crystal's structure and ground state.", "In its magnetic order, a distortion strains the crystal by up to 0.4% and shifts atoms by up to 0.03 Å, which is averaged out in the structure that is given."]}, "run_times": {"this_property": ["r²SCAN single point with electric field gradients, 2 runs (48 atoms, spin-polarised): 3.2 min (100 k-points) and 8.3 min (180 k-points) on 16 vCPUs (AMD EPYC).", "r²SCAN single point (48 atoms, 180 k-points, spin-polarised): 8.6 min on 16 vCPUs (AMD EPYC).", "Together these used 5.4 vCPU-hours."]}}